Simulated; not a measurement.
{"material": "amorphous SiO₂/largely crystalline HfO₂ with an oxide layer of Ti, at 10.9×10¹⁴ cations/cm²", "family": "thinner and thicker dipole layers between amorphous silica and largely crystalline hafnia", "design": {"dopant": "Ti", "codopant": null, "share": 50, "cations": 12}, "added_cations_1e14_per_cm2": {"Ti": 10.88}, "method": "Learned potentials made this structure. NEP89 quenched the two films, and PET-MAD relaxed them, and then, with every mass set to 25 u, melted the middle of the stack at 5000 K, held it at 3200 K for 4.5 ps, cooled it to 1400 K in 9 ps and then to 100 K, and relaxed it. r²SCAN at 500 eV (PAW, Γ point, dipole correction) then relaxed it for up to 12 steps, towards 0.12 eV/Å. Atoms tagged 0 stayed where the potentials put them, and those tagged 2 moved as one body. The undoped stacks' and crystalline oxides' values were calculated beforehand in the DFT code, with the same PAW files. A threshold shift is the vacuum step of a blank, which is the same stack with a layer of HfO₂, less this stack's. The blank's layer has as many cations as this one. What HSE06 adds to the blank is taken from a blank with eight. No cell was tested for whether bonds still join the silica to the hafnia.", "check_against_measurements": "At this dose the method failed its check. With La, Al and Y, mean shifts from the blank were 0.37 V off, where predicting no shift gives 0.29, though the three came out in the measured order. From the stack with no layer, which wasn't the check's zero, they were 0.20 V off. The measured values were interpolated or scaled from other doses, and the other elements and quantities are unchecked at this one. Measured with Ti alone, in other stacks: about +0.25 V for 1 nm of its oxide (Maeng et al., Applied Physics Letters 96, 082905, 2010).", "limits": "There is no silicon channel, gate metal or fixed charge, and the layer was put at the interface by hand. The potentials have no explicit long-range electrostatics. PET-MAD's energies favour large dipoles more than r²SCAN's do, so it probably exaggerates differences between layers. The slab's free faces can set its gap. The melt's height is fixed by an assumed volume for each oxide, which the added thickness mostly repeats.", "note": "This is one small glass. Its step scatters from glass to glass by 0.6 to 1.2 V, depending on the layer, so only the mean of many is a prediction. A state's shares are as the DFT code divides it among the atoms, and another division would give other shares.", "zero_of_the_shifts": "The blank only adds HfO₂ to HfO₂, which should shift nothing, yet its vacuum step lies 0.41 ± 0.05 V from that of the stack with no layer, for an unknown cause. So the zero of these shifts is unsure by about that much, and those from the blank were mostly more negative than the measured ones. This layer's mean shift is negative from the blank and positive from the stack with no layer, so the calculation doesn't show which way it moves a threshold.", "threshold_shift_of_all_cells_V": {"mean": -0.198, "standard_error": 0.073, "cells": 126, "mean_from_the_stack_with_no_layer": 0.211}, "r2SCAN": {"vacuum_step_hafnia_less_silica_eV": -1.589, "slab_gap_eV": 2.929, "highest_filled_state_shares": {"O": 0.95, "Si": 0.0, "Hf": 0.05, "Ti": 0.0}, "lowest_empty_state_shares": {"O": 0.18, "Si": 0.0, "Hf": 0.02, "Ti": 0.79}, "threshold_shift_V": 0.559, "largest_force_left_eV_per_angstrom": 0.373, "dopants": {"Ti": {"effective_coordination_number": 4.35, "oxygen_bond_angstrom": 1.876, "share_of_its_oxygens_on_Si": 0.36, "share_of_its_oxygens_on_Hf": 0.49}}, "Si_O_Si_bridges": 40, "oxygens_on_one_Si": 16, "O_O_bonds": 0}, "structure_from_the_learned_potentials": {"cell_angstrom": [10.5, 10.5, 30.0], "elements": "O Si O Si O O Si Si O Si O Si O O O O Si O O O O Si Si O O O Si O O O O O Si O O O O Si O O O O Si O O Si Si Si O O O Si O O Si O O O O O O Si Si O O O O O Si Si Si Si O Hf O O Hf O O O Hf Hf O O O Hf O Hf O Hf O O Hf O O O O Hf O O O O O Hf Hf O O Hf Hf O O Hf Hf O Hf O O Hf O O O O O O O O Hf O Hf O Hf O O O O O O Hf O O O Hf Hf Hf Ti O O Ti O Ti O Ti O O Ti O O O O O Ti O O O O Ti Ti O Ti O O Ti O Ti O Ti O O O O", "tags": "001110000111110001010111100110010101011101101011111100110110000000000011112222222112121111212222121111112121222222222121111222211122121211112111111111111111111111111111111111111111", "positions_angstrom": [[10.264, 2.8, 5.346], [2.263, 7.018, 6.891], [0.113, 10.159, 17.987], [10.328, 0.348, 16.563], [7.3, 9.072, 13.246], [3.798, 2.827, 8.136], [10.419, 5.594, 7.386], [8.931, 3.667, 5.855], [3.517, 6.931, 5.888], [7.167, 7.536, 13.763], [4.267, 0.713, 9.913], [4.349, 2.308, 9.544], [0.058, 3.729, 11.838], [3.303, 8.177, 10.608], [2.628, 7.058, 8.471], [5.298, 7.05, 7.712], [6.586, 6.3, 8.304], [10.052, 9.774, 12.977], [7.691, 7.498, 8.369], [1.351, 6.25, 10.738], [1.378, 5.684, 6.708], [10.328, 0.689, 12.294], [3.574, 8.748, 12.071], [9.081, 2.607, 9.85], [0.213, 0.612, 10.708], [4.754, 1.205, 6.194], [3.985, 2.627, 6.531], [6.956, 0.132, 10.616], [5.439, 4.559, 11.996], [5.816, 10.239, 8.165], [1.142, 0.468, 5.977], [7.967, 4.218, 11.617], [9.658, 3.0, 8.416], [6.311, 1.551, 16.26], [2.437, 2.69, 5.983], [3.644, 3.068, 10.75], [10.167, 6.987, 8.163], [0.233, 7.255, 11.359], [5.996, 2.248, 9.365], [5.951, 7.433, 14.893], [7.506, 3.908, 5.069], [0.763, 8.652, 10.715], [5.891, 0.59, 9.522], [3.308, 9.922, 7.287], [1.101, 1.429, 13.107], [5.055, 7.336, 6.124], [0.224, 9.812, 9.748], [9.074, 7.693, 9.133], [6.572, 5.751, 9.871], [9.033, 1.734, 12.328], [9.257, 9.296, 9.263], [6.772, 5.312, 11.442], [1.452, 8.335, 6.383], [1.031, 9.946, 8.383], [2.72, 6.789, 10.04], [2.832, 4.359, 12.73], [5.306, 8.948, 5.901], [3.754, 5.61, 10.395], [9.275, 7.014, 10.619], [5.923, 6.235, 5.259], [10.247, 4.506, 8.569], [1.723, 9.815, 6.961], [6.281, 4.722, 5.83], [6.855, 5.044, 7.319], [4.933, 3.802, 5.902], [8.547, 2.899, 7.238], [9.44, 5.187, 6.165], [0.447, 2.175, 7.831], [0.943, 2.064, 6.262], [4.836, 10.209, 6.859], [3.908, 4.466, 11.516], [9.102, 3.103, 11.394], [0.794, 5.943, 18.183], [7.402, 9.227, 19.324], [0.546, 6.447, 24.868], [0.54, 8.888, 24.929], [9.295, 2.501, 24.506], [2.291, 6.496, 22.909], [4.041, 6.446, 24.866], [2.292, 1.248, 22.925], [2.291, 7.742, 24.498], [4.195, 3.931, 19.576], [0.771, 3.597, 14.683], [9.292, 9.221, 23.116], [4.163, 7.871, 20.909], [5.794, 2.5, 24.507], [3.95, 0.13, 21.305], [5.766, 1.218, 20.778], [9.527, 4.87, 16.144], [2.563, 6.835, 20.767], [5.789, 6.5, 22.908], [4.491, 8.228, 16.834], [0.544, 5.083, 23.391], [2.292, 3.966, 23.11], [7.543, 8.889, 24.931], [0.543, 3.645, 24.925], [5.591, 10.281, 19.321], [9.292, 7.744, 24.499], [7.46, 2.49, 21.136], [2.628, 8.574, 18.792], [5.838, 7.845, 18.838], [5.865, 5.103, 19.454], [8.217, 0.663, 18.969], [9.27, 6.787, 20.775], [4.042, 10.335, 23.407], [0.531, 0.502, 21.166], [9.295, 6.496, 22.912], [0.48, 4.274, 19.532], [7.544, 10.336, 23.409], [5.794, 3.971, 23.112], [7.544, 1.203, 24.884], [2.293, 2.498, 24.507], [0.542, 10.335, 23.408], [9.296, 3.966, 23.108], [7.546, 5.083, 23.388], [0.546, 1.201, 24.884], [4.041, 8.887, 24.927], [9.124, 1.231, 20.807], [4.044, 1.201, 24.882], [4.251, 2.548, 20.988], [4.022, 5.304, 21.27], [9.093, 5.424, 19.219], [9.622, 2.934, 19.903], [5.794, 9.225, 23.12], [7.546, 3.646, 24.922], [5.793, 1.252, 22.925], [5.792, 7.743, 24.498], [4.068, 9.794, 14.689], [0.608, 8.32, 18.423], [7.542, 10.412, 21.245], [4.042, 5.082, 23.39], [2.292, 9.221, 23.116], [7.639, 5.351, 21.297], [9.293, 1.247, 22.926], [0.709, 7.745, 20.454], [7.541, 6.448, 24.862], [2.842, 6.084, 15.989], [2.419, 1.377, 20.835], [0.478, 5.353, 21.221], [2.551, 9.918, 12.593], [4.042, 3.644, 24.923], [7.553, 3.953, 19.742], [3.533, 7.768, 15.045], [5.788, 6.692, 20.758], [2.342, 0.041, 14.288], [7.971, 3.456, 17.797], [5.987, 2.503, 19.064], [6.394, 7.759, 16.828], [6.993, 6.544, 12.488], [5.001, 0.89, 15.144], [10.296, 7.599, 16.648], [10.124, 8.439, 14.342], [3.391, 1.702, 14.988], [3.512, 3.467, 17.622], [10.291, 3.29, 16.171], [5.019, 9.43, 11.991], [3.597, 7.497, 13.113], [3.069, 5.673, 19.007], [2.085, 3.32, 20.164], [8.595, 7.405, 14.535], [9.298, 6.235, 17.316], [4.068, 0.306, 17.147], [1.019, 3.538, 17.5], [0.237, 7.258, 12.959], [7.477, 7.839, 20.898], [2.807, 1.63, 17.213], [2.373, 5.097, 17.37], [7.504, 6.39, 17.147], [7.39, 1.815, 17.648], [7.265, 9.22, 17.205], [9.147, 8.03, 19.05], [4.271, 9.231, 18.38], [9.749, 9.886, 15.451], [6.449, 10.36, 12.373], [1.288, 0.992, 16.086], [1.348, 3.337, 13.028], [9.332, 1.669, 16.605], [2.374, 1.089, 18.819], [5.864, 1.117, 13.564], [1.743, 8.847, 14.949]]}, "structure_after_r2SCAN": {"cell_angstrom": [10.5, 10.5, 30.0], "elements": "O Si O Si O O Si Si O Si O Si O O O O Si O O O O Si Si O O O Si O O O O O Si O O O O Si O O O O Si O O Si Si Si O O O Si O O Si O O O O O O Si Si O O O O O Si Si Si Si O Hf O O Hf O O O Hf Hf O O O Hf O Hf O Hf O O Hf O O O O Hf O O O O O Hf Hf O O Hf Hf O O Hf Hf O Hf O O Hf O O O O O O O O Hf O Hf O Hf O O O O O O Hf O O O Hf Hf Hf Ti O O Ti O Ti O Ti O O Ti O O O O O Ti O O O O Ti Ti O Ti O O Ti O Ti O Ti O O O O", "tags": "001110000111110001010111100110010101011101101011111100110110000000000011112222222112121111212222121111112121222222222121111222211122121211112111111111111111111111111111111111111111", "positions_angstrom": [[10.264, 2.8, 5.346], [2.263, 7.018, 6.891], [0.077, 10.421, 17.745], [10.292, 0.575, 16.304], [7.761, 9.087, 13.011], [3.798, 2.827, 8.136], [10.419, 5.594, 7.386], [8.931, 3.667, 5.855], [3.517, 6.931, 5.888], [7.341, 7.658, 13.714], [4.399, 0.822, 9.986], [4.441, 2.405, 9.54], [0.009, 3.992, 11.687], [3.3, 8.373, 10.413], [2.628, 7.058, 8.471], [5.298, 7.05, 7.712], [6.586, 6.3, 8.304], [10.778, 10.199, 13.18], [7.691, 7.498, 8.369], [1.377, 6.432, 10.834], [1.378, 5.684, 6.708], [10.582, 0.95, 12.2], [3.72, 8.887, 11.863], [9.052, 2.633, 9.842], [0.23, 0.731, 10.601], [4.754, 1.205, 6.194], [3.985, 2.627, 6.531], [7.101, 0.264, 10.515], [5.443, 4.797, 12.11], [5.816, 10.239, 8.165], [1.142, 0.468, 5.977], [7.887, 4.182, 11.622], [9.658, 3.0, 8.416], [6.292, 1.753, 15.95], [2.437, 2.69, 5.983], [3.826, 3.234, 10.743], [10.167, 6.987, 8.163], [0.182, 7.385, 11.386], [6.068, 2.322, 9.224], [5.958, 7.709, 14.637], [7.506, 3.908, 5.069], [0.694, 8.802, 10.804], [5.976, 0.681, 9.458], [3.308, 9.922, 7.287], [1.384, 1.819, 12.76], [5.055, 7.336, 6.124], [0.199, 9.879, 9.726], [9.079, 7.722, 9.103], [6.579, 5.782, 9.89], [9.211, 1.861, 12.331], [9.252, 9.329, 9.226], [6.812, 5.392, 11.472], [1.452, 8.335, 6.383], [1.031, 9.946, 8.383], [2.724, 6.916, 10.045], [2.838, 4.551, 12.714], [5.306, 8.948, 5.901], [3.779, 5.773, 10.423], [9.278, 7.068, 10.592], [5.923, 6.235, 5.259], [10.247, 4.506, 8.569], [1.723, 9.815, 6.961], [6.281, 4.722, 5.83], [6.855, 5.044, 7.319], [4.933, 3.802, 5.902], [8.547, 2.899, 7.238], [9.44, 5.187, 6.165], [0.447, 2.175, 7.831], [0.943, 2.064, 6.262], [4.836, 10.209, 6.859], [3.954, 4.633, 11.537], [9.113, 3.198, 11.354], [0.683, 6.304, 17.844], [7.379, 9.496, 19.01], [0.491, 6.768, 24.519], [0.486, 9.21, 24.581], [9.241, 2.822, 24.158], [2.237, 6.818, 22.56], [3.986, 6.767, 24.518], [2.238, 1.57, 22.576], [2.237, 8.064, 24.15], [4.085, 4.239, 19.209], [0.486, 3.692, 14.54], [9.237, 9.542, 22.767], [4.144, 8.159, 20.619], [5.74, 2.822, 24.158], [3.908, 0.443, 20.954], [5.734, 1.524, 20.426], [9.408, 5.279, 15.833], [2.521, 7.168, 20.434], [5.734, 6.822, 22.56], [4.411, 8.342, 16.639], [0.49, 5.405, 23.042], [2.238, 4.288, 22.761], [7.489, 9.21, 24.582], [0.488, 3.967, 24.577], [5.576, 10.547, 19.011], [9.238, 8.066, 24.151], [7.408, 2.8, 20.759], [2.6, 8.791, 18.588], [5.796, 8.122, 18.589], [5.784, 5.354, 19.106], [8.194, 0.912, 18.642], [9.222, 7.056, 20.415], [3.988, 10.657, 23.058], [0.481, 0.795, 20.835], [9.241, 6.818, 22.564], [0.409, 4.595, 19.216], [7.489, 10.658, 23.061], [5.74, 4.293, 22.763], [7.489, 1.525, 24.535], [2.239, 2.82, 24.159], [0.488, 10.657, 23.059], [9.242, 4.288, 22.759], [7.492, 5.404, 23.04], [0.492, 1.523, 24.535], [3.986, 9.208, 24.579], [9.084, 1.535, 20.464], [3.989, 1.522, 24.534], [4.221, 2.845, 20.58], [3.951, 5.611, 20.906], [9.035, 5.7, 18.864], [9.577, 3.238, 19.595], [5.739, 9.546, 22.771], [7.492, 3.967, 24.573], [5.739, 1.574, 22.576], [5.737, 8.065, 24.15], [4.054, 9.902, 14.487], [0.611, 8.588, 18.146], [7.501, 10.716, 20.91], [3.988, 5.404, 23.042], [2.237, 9.543, 22.768], [7.568, 5.632, 20.934], [9.239, 1.569, 22.578], [0.621, 8.064, 20.172], [7.486, 6.77, 24.513], [2.74, 6.231, 15.638], [2.362, 1.673, 20.486], [0.424, 5.67, 20.893], [2.83, 10.174, 12.32], [3.988, 3.965, 24.575], [7.519, 4.255, 19.337], [3.529, 7.919, 14.797], [5.754, 6.956, 20.423], [2.278, 0.186, 13.959], [8.074, 3.697, 17.378], [6.034, 2.756, 18.643], [6.326, 7.973, 16.557], [7.24, 6.56, 12.529], [4.983, 0.975, 14.891], [10.49, 7.961, 16.252], [10.227, 8.619, 14.454], [3.41, 1.833, 14.724], [3.361, 3.7, 17.278], [9.956, 3.606, 16.04], [5.294, 9.225, 11.845], [3.542, 7.634, 12.873], [2.923, 5.926, 18.664], [2.004, 3.591, 19.84], [8.545, 7.56, 14.826], [9.172, 6.679, 16.876], [4.071, 0.464, 16.871], [0.81, 3.849, 17.226], [0.024, 7.445, 12.978], [7.461, 8.129, 20.573], [2.795, 1.804, 16.852], [2.21, 5.333, 17.032], [7.364, 6.606, 17.011], [7.359, 2.044, 17.326], [7.179, 9.46, 16.904], [9.103, 8.255, 18.625], [4.254, 9.457, 18.132], [9.571, 10.106, 15.275], [6.641, 10.297, 12.228], [1.284, 1.092, 15.795], [1.268, 3.661, 12.93], [9.278, 1.855, 16.334], [2.351, 1.326, 18.481], [5.957, 1.032, 13.336], [1.786, 8.974, 14.77]]}, "run_times": ["melt and quench of 2 cells with the learned potential PET-MAD, 64 runs (180 atoms): 2,387 to 5,662 s each on 4 vCPUs (AMD EPYC, Intel Xeon).", "r²SCAN relaxation, 128 runs (180 atoms): 97 to 650 s each on 16 vCPUs (AMD EPYC, Intel Xeon).", "HSE06 single point, 4 runs (180 atoms): 464 to 600 s each on 16 vCPUs (AMD EPYC)."]}